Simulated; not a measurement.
{"formula": "RbK3ZnSb2", "space_group": "P6_3/mmc", "property": "refractive index and optical absorption", "method": {"name": "r²SCAN+rVV10 by independent particles, moved to HSE06's gap, without excitons, local fields, phonons or spin–orbit coupling", "program": "dft", "known_error": "In our tests on 54 crystals with direct gaps over 1.2 eV, it missed the refractive index measured below the gap by 3% on average, while Abbe numbers were about a quarter too high, and absorption near the edge was often only half the measured."}, "notes": ["If p, d or f levels of Sb form a band edge, spin–orbit coupling mixes them, which can brighten a weak or forbidden transition, though not one that parity forbids, and can shrink the spread between polarisations.", "The onsets share the error of HSE06's gap. In our tests on 150 semiconductors to which it gave 1 to 4 eV, HSE06 missed the measured gap by 0.3 eV on average, and was up to about 1 eV too narrow in ionic ones.", "The remaining notes are on the crystal's structure and ground state.", "The gap in r²SCAN+rVV10 is typically 20 to 30% too narrow, by our tests.", "With spin–orbit coupling a gap in r²SCAN+rVV10 is usually too narrow, so it needn't be nearer the real one than the gap without."], "caution": "Some of these results are doubtful; see the notes after them.", "structure": {"cell": {"a": 6.052, "c": 17.306}, "sites": [["Rb", "2b", 0, 0, 0.25], ["K", "2a", 0, 0, 0], ["K", "4f", "1/3", "2/3", 0.5976], ["Zn", "2c", "1/3", "2/3", 0.25], ["Sb", "4f", "1/3", "2/3", 0.1075]], "relaxed_in": "r²SCAN+rVV10", "starting_structure": "a calculated one, made by putting other elements into a structure from the Materials Project or the Crystallography Open Database and relaxing it with the learned potential PET-OMat"}, "values": {"refractive_index_at_long_wavelengths": 2.44, "electronic_permittivity": 6.02, "refractive_index_at_589_nm": 3.13, "refractive_index_at_589_nm_by_polarisation": {"across c": 2.64, "along c": 4.11}, "birefringence_at_long_wavelengths": 0.617, "birefringence_at_589_nm": 1.463, "abbe_number": null, "onset_of_direct_absorption_at_1_per_μm_eV": 1.93, "onset_above_band_gap_eV": 0.34, "onset_of_direct_absorption_at_10_per_μm_eV": 2.24, "direct_absorption_at_589_nm_per_μm": 5.2, "efficiency_of_an_ideal_solar_cell_0.5_μm_thick_by_direct_absorption_percent": 20.0}, "ground_state": {"method": "r²SCAN+rVV10", "program": "dft", "energy_above_hull_meV_per_atom": 1, "magnetic_order": "none"}, "notes_on_the_results": {"notes": ["Every transition is moved up by 0.18 eV, which makes the least direct gap 1.59 eV, as in HSE06. That is also its band gap.", "The transition across r²SCAN+rVV10's least direct gap, at Γ, is forbidden or nearly so: its Kane energy 2|p|²/m is under 0.01 eV. The first transition at that point whose mean Kane energy is 1 eV or more lies 0.59 eV higher.", "Direct absorption that is under 1 per μm, but can still matter in a thick piece, begins at the least direct gap of 1.59 eV.", "Some polarisation reaches 1 per μm at 1.86 eV, and at 2.07 eV all of them do, a spread of 0.21 eV. By axis, it is first reached at 2.07 eV across c and 1.86 eV along c.", "Up to 9 eV, the mean ε₂, smoothed by 0.1 eV, has peaks of 8.5 at 2.9 eV, 9.5 at 3.6 eV, 5.5 at 5.2 eV and 1.7 at 7.2 eV.", "Light of 589 nm lies above the direct gap, so the index there is the real part of a complex one, which we haven't tested and which can change fast with the wavelength. The mean index rises by 0.2124 from 656 to 486 nm, for an Abbe number of 10.0, which doesn't count, since the crystal absorbs at or near those wavelengths.", "The mean indices, the absorption, its onsets and the efficiency are from n and k averaged over the three principal polarisations, whose permittivities are the eigenvalues of the complex tensor. The electronic permittivity is the mean of those eigenvalues in the static limit, and so needn't be the mean index squared. At 589 nm the three polarisations have indices of 2.64, 2.64 and 4.11, and coefficients 4πk/λ of 1.2, 1.2 and 13 per μm. Where the polarisations differ much, a real film or powder can be far from their mean, depending on its grains' size and orientation.", "Sunlight (AM1.5G) offers 25.8 mA/cm² above the band gap of 1.59 eV, of which a film 500 nm thick on a mirror, with no reflection at its front, absorbs 17.0. With only the radiative loss of a perfect absorber with that gap, a film's efficiency would be 20.0%.", "Spin–orbit coupling, which is left out, narrows the least direct gap by 0.17 eV, and may move the onsets by as much. The absorption at 589 nm could then be much stronger.", "The remaining notes are on the crystal's structure and ground state.", "The crystal's relaxation began in space group C222_1 with 14 atoms in the primitive cell, and ended within 0.03 Å of the higher symmetry of space group P6_3/mmc."]}, "run_times": {"this_property": ["HSE06 single point with band energies (14 atoms, 30 k-points, bands at 5 k-points): 35 s on 32 vCPUs (Intel Xeon).", "r²SCAN+rVV10 single point with independent-particle optics (14 atoms, 32 k-points, 16-point k-mesh for the optics, 170 bands, k·p interpolation between the k-points): 2.2 min on 4 vCPUs (Intel Xeon).", "r²SCAN+rVV10 single point with independent-particle optics (14 atoms, 32 k-points, 1 k-point for the optics, 25 empty bands): 63 s on 4 vCPUs (Intel Xeon).", "Together these used 32 vCPU-minutes."]}}